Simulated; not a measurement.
{"formula": "Ba3CuSi2", "space_group": "Pnma", "property": "relaxed structure and formation energy", "method": {"name": "r²SCAN", "program": "dft", "known_error": "On alloys and other crystals with few anions or none in our tests, it missed measured formation enthalpies by 0.05 eV per atom and volumes by 1.5% on average. Its competing phases and elements may have used any of our builds. Put on one zero, their energies agreed within 0.13 meV per atom in nine of ten, but about one magnetic run in fifty ended in another state."}, "notes": ["A learned potential took the relaxation's first steps, and DFT finished it. No distortion of lower symmetry was looked for, except any that an order of spins or orbitals brings, so the crystal may be unstable against one.", "The hull is built from a list of measured and predicted phases of these elements, in the same method. Most of those were relaxed by a learned potential and then loosely by DFT, which in a few left the potential's cell as it was.", "In our tests the cohesive energies of 22 transition metals missed by 0.4 eV per atom on average, and a compound carries its elements' errors in proportion.", "The states at the Fermi level are averaged over about 0.1 eV.", "A label such as Ba1 counts that element's sites, in the structure's order.", "The formation energy is relative to bcc Ba, fcc Cu and diamond Si.", "Our list of phases has no other structure of this formula, so none was compared."], "structure": {"cell": {"a": 13.129, "b": 4.428, "c": 13.484}, "sites": [["Ba", "4c", 0.0667, 0.25, 0.1254], ["Ba", "4c", 0.1964, 0.25, 0.8012], ["Ba", "4c", 0.3862, 0.25, 0.057], ["Cu", "4c", 0.1353, 0.25, 0.3706], ["Si", "4c", 0.2916, 0.25, 0.4778], ["Si", "4c", 0.4458, 0.25, 0.8198]], "relaxed_in": "r²SCAN", "before_relaxation": {"source": "a calculated one from the Alexandria database", "space_group": "Pnma", "cell": {"a": 13.195, "b": 4.445, "c": 13.554}, "sites": [["Ba", "4c", 0.0684, 0.25, 0.1253], ["Ba", "4c", 0.1953, 0.25, 0.8034], ["Ba", "4c", 0.3856, 0.25, 0.0569], ["Cu", "4c", 0.1342, 0.25, 0.3703], ["Si", "4c", 0.2917, 0.25, 0.4793], ["Si", "4c", 0.4465, 0.25, 0.819]]}}, "values": {"formation_energy_eV_per_atom": -0.312, "energy_above_hull_meV_per_atom": 100, "cohesive_energy_eV_per_atom": 3.54, "band_gap_eV": 0.0, "states_at_fermi_level_per_eV_per_atom": 0.57, "unenhanced_sommerfeld_coefficient_mJ_per_K2_per_mol_of_atoms": 1.35, "density_g_per_cm3": 4.51, "volume_Å3_per_atom": 32.66, "magnetic_order": "none", "dimensions_of_bonding": 3, "is_polar": false, "nearest_neighbours_Å": {"Cu–Si": 2.51, "Ba–Si": 3.26, "Ba–Cu": 3.27}, "neighbours": {"Ba1": "1 Cu at 3.43 Å, 5 Si (2 at 3.44, 2 at 3.51 and 1 at 3.87 Å) and 9 Ba at 4.22 to 4.49 Å", "Ba2": "4 Si (2 at 3.26, 1 at 3.28 and 1 at 3.67 Å), 2 Cu at 3.27 Å and 5 Ba (2 at 4.11, 2 at 4.22 and 1 at 4.26 Å)", "Ba3": "5 Si (1 at 3.29, 2 at 3.39 and 2 at 3.54 Å), 3 Cu (2 at 3.36 and 1 at 3.41 Å) and 6 Ba at 4.02 to 4.29 Å", "Cu": "3 Si (1 at 2.51 and 2 at 2.55 Å) and 6 Ba at 3.27 to 3.43 Å", "Si1": "1 Cu at 2.51 Å and 7 Ba at 3.26 to 3.87 Å [1 more Ba at 4.54 Å]", "Si2": "2 Cu at 2.55 Å (121° apart) and 7 Ba at 3.28 to 3.67 Å"}, "lowest_mixture_of_other_formulas": [{"formula": "Ba3Si2", "space_group": "P4_32_12", "share_of_atoms": 0.417, "formation_energy_eV_per_atom": -0.484, "structure_is_by_analogy": true}, {"formula": "BaCu2Si", "space_group": "P6_3/mmc", "share_of_atoms": 0.333, "formation_energy_eV_per_atom": -0.295, "structure_is_from": "Alexandria"}, {"formula": "Ba2Si", "space_group": "Pnma", "share_of_atoms": 0.25, "formation_energy_eV_per_atom": -0.448, "structure_is_from": "the Materials Project"}], "energy_above_that_mixture_meV_per_atom": 100}, "notes_on_the_results": {"notes": ["No lower state came from starting with parallel or opposed spins."]}, "run_times": {"relaxation_and_ground_state": ["The learned potential PET-MAD, first guess at the structure, which DFT may not use (24 atoms): 13 s on 4 vCPUs (Intel Xeon).", "r²SCAN single point, 2 runs (24 atoms): 26 s (40 k-points, light settings) and 89 s (12 k-points, spin-polarised) on 4 vCPUs (Intel Xeon).", "r²SCAN single point, 9 runs: from 19 s (24 atoms, 48 k-points, light settings) to 75 s (48 atoms, 24 k-points, spin-polarised, light settings) on 16 vCPUs (Intel Xeon), summing to 5.7 min.", "r²SCAN relaxation (24 atoms, 48 k-points, 5 steps): 41 s on 16 vCPUs (Intel Xeon).", "r²SCAN single point with band energies (24 atoms, 81 k-points, bands at 81 k-points): 48 s on 16 vCPUs (Intel Xeon).", "Together these used 2.1 vCPU-hours."]}}